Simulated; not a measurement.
{"formula": "Ta3Ru2", "space_group": "P4/mmm", "property": "electric field gradients and quadrupole couplings", "method": {"name": "r²SCAN", "program": "dft", "known_error": "In our tests on 74 crystals, none a known magnet or with a U, 83 quadrupole couplings lay typically 10% from the measured ones, but small ones can be far off, and in four salts with nearly degenerate d orbitals Fe's Mössbauer splittings were mostly 1.6 to 3 times too large."}, "notes": ["The gradients are for atoms at rest. Vzz is the tensor's principal value of largest size. A coupling is the size of eQVzz/h, for the isotope's tabulated quadrupole moment Q (Stone, IAEA, INDC(NDS)-0833, 2021). A site's number counts its element's sites in the structure's order.", "Spin–orbit coupling is left out, which can move the gradients at and beside Ta. In our tests it moved some heavy elements' by next to nothing, and Bi's in Bi₂Se₃ by over half.", "The gradients are those of the magnetic state, whose order, uneven filling of the orbitals or slight distortion can give a site a gradient or an asymmetry that the structure's symmetry forbids. Where it makes a site's atoms differ, the largest is given. An NQR line leaves out the hyperfine field of that order, which would split it.", "The remaining notes are on the crystal's structure and ground state.", "The magnetic orders were compared without spin–orbit coupling, which is strong on Ru, and can change which is lowest."], "caution": "Some of these results are doubtful; see the notes after them.", "structure": {"cell": {"a": 3.198, "c": 15.823}, "sites": [["Ta", "1a", 0, 0, 0], ["Ta", "1d", 0.5, 0.5, 0.5], ["Ta", "2g", 0, 0, 0.1955], ["Ta", "2g", 0, 0, 0.3957], ["Ru", "2h", 0.5, 0.5, 0.0981], ["Ru", "2h", 0.5, 0.5, 0.2916]], "relaxed_in": "r²SCAN", "starting_structure": "a calculated one from the Materials Project"}, "values": {"sites": {"Ta1": {"Vzz_1e21_V_per_m2": 0.43, "asymmetry": 0.0, "isotope": "181Ta", "quadrupole_coupling_size_MHz": 32.7, "highest_NQR_line_MHz": 7.01}, "Ta2": {"Vzz_1e21_V_per_m2": 28.1, "asymmetry": 0.0, "isotope": "181Ta", "quadrupole_coupling_size_MHz": 2157, "highest_NQR_line_MHz": 462}, "Ta3": {"Vzz_1e21_V_per_m2": 0.63, "asymmetry": 0.0, "isotope": "181Ta", "quadrupole_coupling_size_MHz": 48.7, "highest_NQR_line_MHz": 10.4}, "Ta4": {"Vzz_1e21_V_per_m2": 0.95, "asymmetry": 0.0, "isotope": "181Ta", "quadrupole_coupling_size_MHz": 73.2, "highest_NQR_line_MHz": 15.7}, "Ru1": {"Vzz_1e21_V_per_m2": -2.84, "asymmetry": 0.0, "Vzz_axis": "along c (towards a neighbouring Ru)", "isotope": "101Ru", "quadrupole_coupling_size_MHz": 31.6, "highest_NQR_line_MHz": 9.48}, "Ru2": {"Vzz_1e21_V_per_m2": -5.32, "asymmetry": 0.0, "Vzz_axis": "along c", "isotope": "101Ru", "quadrupole_coupling_size_MHz": 59.2, "highest_NQR_line_MHz": 17.8}}}, "ground_state": {"method": "r²SCAN", "program": "dft", "energy_above_hull_meV_per_atom": 62, "magnetic_order": "ferromagnetic", "kind_of_order_is_decided_in_this_method": false}, "notes_on_the_results": {"notes": ["By Löwdin's projections, Ru1's d orbitals hold 7.33 electrons, and dxy + dx²−y² − (dxz + dyz)/2 − dz² is +0.01, with z along the axis of Vzz; Ru2's d orbitals hold 7.34 electrons, and dxy + dx²−y² − (dxz + dyz)/2 − dz² is +0.01, with z along the axis of Vzz. These counts move charge from anions to cations, so they compare only between sites with like neighbours, and to about 0.03 electron. A positive imbalance makes Vzz more positive, but uneven p orbitals, which aren't counted, often outweigh it.", "At Ta1, Ta2, Ta3 and Ta4, a coarser mesh of k-points may change the gradient by up to a quarter, or by 0.04 × 10²¹ V/m² where it is small.", "The remaining notes are on the crystal's structure and ground state.", "Learned potentials relaxed some other structures of this formula and put them higher, and DFT didn't calculate them, so one may still be lower.", "The magnetic order is undecided, since the lowest states are too close to rank with confidence. DFT often gives a metal weak moments that the real one lacks, so this one's may not be real."]}, "run_times": {"this_property": ["r²SCAN single point with electric field gradients, 2 runs (10 atoms, spin-polarised): 26 s (1,176 k-points) and 61 s (2,592 k-points) on 16 vCPUs (AMD EPYC).", "r²SCAN single point (10 atoms, 512 k-points, spin-polarised): 68 s on 4 vCPUs (AMD EPYC).", "Together these used 28 vCPU-minutes."]}}